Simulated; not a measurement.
{"formula": "MgTa2S4", "space_group": "Imm2", "property": "second-order optical susceptibility", "method": {"name": "r²SCAN perturbation theory to third order, for the electrons at low frequency with the ions held", "program": "The DFT code, with our own scripts for the figures over directions", "known_error": "The error of these figures isn't known, since our tests against measurement counted no such run."}, "notes": ["The response has local fields but no excitons, and keeps r²SCAN's own gap, which is about 0.4 eV on its k-mesh, though a mesh can miss the band edges.", "The values leave out spin–orbit coupling.", "The remaining notes are on the crystal's structure and ground state.", "The crystal lies 50 meV per atom above another structure of this formula, one from our own calculations in space group Pnnm."], "caution": "Some of these results are doubtful; see the notes after them.", "values": {"powder_d_pm_per_V": null, "largest_d_with_pump_and_harmonic_polarised_alike_pm_per_V": null}, "structure": {"cell": {"a": 3.345, "b": 13.377, "c": 5.734}, "sites": [["Mg", "2a", 0, 0, 0], ["Ta", "4d", 0, 0.2522, 0.0098], ["S", "4d", 0, 0.1326, 0.677], ["S", "4d", 0, 0.3687, 0.674]], "relaxed_in": "r²SCAN", "starting_structure": "a calculated one, made by putting other elements into a structure from the Materials Project or the Crystallography Open Database and relaxing it with the learned potential PET-OMat"}, "ground_state": {"method": "r²SCAN", "program": "dft", "energy_above_hull_meV_per_atom": 50, "magnetic_order": "none"}, "notes_on_the_results": {"notes": ["This run failed a check, so its figures are only in these notes, as calculated, and aren't given as values. In r²SCAN the gap is only 0.29 eV, under our limit of 0.3 eV, below which a response of third order may be far off. In r²SCAN the least direct gap is only 0.67 eV, under our limit of 0.7 eV, below which a response of third order depends strongly on the gap, and may not be converged.", "d = χ⁽²⁾/2 in pm/V, with x, y and z along a, b and c: d₃₃ = +134, d₃₁ = −133, d₃₂ = −2.09, and symmetry gives the rest.", "Kurtz and Perry's root mean square over orientations, as for a powder, is 91.8 pm/V. With the pump and its harmonic polarised alike, d reaches 134 pm/V, along c.", "The electrons' refractive index at low frequency is 3.662 for light polarised along a, 2.594 along b and 3.660 along c. Miller's ratio, the powder's d over the cube of the mean susceptibility of 10.2, is 0.087 pm/V. The run bounds its own numerical error at 0.08 pm/V in an entry of d.", "The remaining notes are on the crystal's structure and ground state.", "In r²SCAN, a gap as narrow as this crystal's is often half the real one, or less."]}, "run_times": {"this_property": ["r²SCAN DFPT Raman tensors and χ⁽²⁾ with their ground state (7 atoms, 80 k-points, 2,500-point k-mesh for the density and further k-points of its own for the field's response): 10 min on 16 vCPUs (Intel Xeon)."]}}